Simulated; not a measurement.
{"formula": "Ba2PdBr6", "space_group": "P2_1/c", "property": "relaxed structure and formation energy", "method": {"name": "r²SCAN+rVV10", "program": "dft"}, "notes": ["A learned potential took the relaxation's first steps, and DFT finished it. No distortion of lower symmetry was looked for, except any that an order of spins or orbitals brings, so the crystal may be unstable against one.", "The hull is built from a list of measured and predicted phases of these elements, in the same method. Most of those were relaxed by a learned potential and then loosely by DFT, which in a few left the potential's cell as it was.", "In our tests the cohesive energies of 22 transition metals missed by 0.4 eV per atom on average, and a compound carries its elements' errors in proportion.", "A label such as Br1 counts that element's sites, in the structure's order.", "The formation energy is relative to bcc Ba, fcc Pd (ferromagnetic in r²SCAN+rVV10, unlike the real metal; the moments lower that metal by about 10 meV per Pd atom) and solid Br₂.", "Our list of phases has no other structure of this formula, so none was compared.", "In our tests on compounds of Rh, Ir, Pd, Pt or Au with oxygen or a halogen, the gap in r²SCAN+rVV10 was typically 30 to 50% narrower than HSE06's, which may itself be too wide."], "structure": {"cell": {"a": 6.491, "b": 8.981, "c": 11.861, "beta": 123.39}, "sites": [["Ba", "4e", 0.1668, 0.1223, 0.7369], ["Pd", "2a", 0, 0, 0], ["Br", "4e", 0.1312, 0.1617, 0.4506], ["Br", "4e", 0.2785, 0.6469, 0.4597], ["Br", "4e", 0.3303, 0.0128, 0.241]], "relaxed_in": "r²SCAN+rVV10", "before_relaxation": {"source": "a calculated one from the Alexandria database", "space_group": "P2_1/c", "cell": {"a": 6.677, "b": 9.281, "c": 12.049, "beta": 123.56}, "sites": [["Ba", "4e", 0.1663, 0.1259, 0.7343], ["Pd", "2a", 0, 0, 0], ["Br", "4e", 0.1277, 0.1569, 0.4466], ["Br", "4e", 0.2702, 0.6396, 0.457], ["Br", "4e", 0.3314, 0.015, 0.2381]]}}, "values": {"formation_energy_eV_per_atom": -1.816, "energy_above_hull_meV_per_atom": 21, "cohesive_energy_eV_per_atom": 3.79, "band_gap_eV": 1.22, "gap_is_direct": false, "least_direct_gap_eV": 1.26, "density_g_per_cm3": 4.95, "volume_Å3_per_atom": 32.07, "magnetic_order": "none", "dimensions_of_bonding": 3, "is_polar": false, "nearest_neighbours_Å": {"Pd–Br": 2.46, "Ba–Br": 3.23}, "neighbours": {"Ba": "9 Br at 3.23 to 3.59 Å", "Pd": "6 Br (2 at 2.46, 2 at 2.49 and 2 at 3.29 Å) [PdBr₄ square]", "Br1": "3 Ba (1 at 3.23, 1 at 3.29 and 1 at 3.30 Å) and 1 Pd at 3.29 Å", "Br2": "1 Pd at 2.49 Å and 3 Ba (1 at 3.27, 1 at 3.35 and 1 at 3.42 Å)", "Br3": "1 Pd at 2.46 Å and 3 Ba (1 at 3.35, 1 at 3.44 and 1 at 3.59 Å)"}, "shortest_distances_of_other_pairs_Å": {"Ba–Pd": 3.98}, "lowest_mixture_of_other_formulas": [{"formula": "BaBr2", "space_group": "Pnma", "share_of_atoms": 0.667, "formation_energy_eV_per_atom": -2.556, "structure_is_from": "the Materials Project"}, {"formula": "PdBr2", "space_group": "P2_1/c", "share_of_atoms": 0.333, "formation_energy_eV_per_atom": -0.4, "structure_is_by_analogy": true}], "energy_above_that_mixture_meV_per_atom": 21}, "notes_on_the_results": {"notes": ["Through its 9 Br, Ba shares faces with 2 Ba and 2 Pd, edges with 2 Ba and 1 Pd, and corners with 8 Ba and 1 Pd. Through its 6 Br, Pd shares faces with 4 Ba, edges with 2 Ba, and corners with 2 Ba.", "No moments survive from a start with parallel spins.", "The band gap is indirect, from Γ to a point near k = (0.23, 0.06, −0.62). The least direct gap lies at Γ. Here k is in the reciprocal axes of the conventional cell."], "on_the_method": {"known_error": "On compounds with a large volume per atom in our tests, it missed measured formation enthalpies by 0.06 eV per atom and volumes by 1.7% on average. Its competing phases and elements may have used any of our builds. Put on one zero, their energies agreed within 0.13 meV per atom in nine of ten, but about one magnetic run in fifty ended in another state."}}, "run_times": {"relaxation_and_ground_state": ["The learned potential PET-MAD, first guess at the structure, which DFT may not use (18 atoms): 16 s on 4 vCPUs (AMD EPYC).", "r²SCAN+rVV10 single point, 2 runs (18 atoms): 11 s (16 k-points, spin-polarised) and 13 s (72 k-points) on 16 vCPUs (Intel Xeon).", "r²SCAN+rVV10 relaxation (18 atoms, 16 k-points, 5 steps): 11 s on 16 vCPUs (Intel Xeon).", "r²SCAN+rVV10 single point with band energies, 2 runs (18 atoms, 16 k-points): 9 s (bands at 15 k-points) and 23 s (bands at 69 k-points) on 16 vCPUs (Intel Xeon).", "Together these used 19 vCPU-minutes."]}}